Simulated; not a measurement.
{"step": "Rh(EtCp)(chd)* → Rh(chd)* + (EtCp)*", "covered_by": "H*, 20 in the cell, or 11.2 a nm²", "abbreviations": {"EtCp": "ethylcyclopentadienyl, C7H9", "chd": "1,3-cyclohexadiene, C6H8"}, "face": "Rh(211)", "about": "Part of a network of reactions for the thermal atomic layer deposition of Rh on itself. The slab was cut from the crystal at rev-vdW-DF2's lattice (a = 3.811 Å), and is 8.4 Å thick, with its lowest 50% of atoms held. It has (111) terraces three atoms wide, between (100) steps. In rev-vdW-DF2's tests of this slab with Cl, CO and an adatom, a finer k-mesh than the energies' moved an energy of adsorption by up to 0.02 eV (1.3%), a wider cell (where the site was the same) by 0.006 eV (0.4%), and more held layers by 0.03 eV (1.7%), where the percentages are of those energies' mean size. The clean slab has no moment in rev-vdW-DF2, but r²SCAN+rVV10 has a magnetic state that is 2 meV an atom lower, which isn't used.", "method": "Plane-wave PAW DFT in our DFT code. rev-vdW-DF2 made the structures and vibrations, from starts that learned potentials proposed, and r²SCAN+rVV10, optB88-vdW and RPBE are single points on those structures. optB88-vdW is close kin to rev-vdW-DF2, so their agreement shows little. RPBE has no dispersion, so it binds large fragments too weakly, to the slab and to each other. A star marks what is adsorbed. Energies are electronic, with no zero-point energy unless they say so. PET-MAD ran with D3 dispersion. The slab is Rh120, with its lowest 60 atoms held, in a cell of 1.78 nm² by 25 Å, with a dipole correction. Its k-mesh is 2×2 shifted for structures and 2×2 shifted for energies, which are extrapolated from a Gaussian smearing of 0.2 eV. Each energy had a search for lower electronic states. rev-vdW-DF2's also tested for a magnet, and the other methods have spin only where it found one. In a bond or a structure the slab's atoms are marked (s) and the layer's (l), and z is from the slab's highest atom under the layer alone. Atoms count as bonded within 1.22 times the sum of their covalent radii plus 0.1 Å, and hollows of different stacking aren't told apart. Wavenumbers are with the slab held still, so by the reduced mass the stretch of a bond to one of its atoms is too low, by up to about half where that atom is much the lighter. The layer is held still too, so the stretch of a heavy atom's bond to one of its light atoms can be several times too low. The layer's copies are spectators, and whatever the equation names is added to them. Every structure has that same count, which stay whole on the slab but are arranged anew, and its energy is taken against the layer alone, as its own search arranged it, which needn't be the lowest way. What is added can squeeze the spectators into the rest of a small cell, which can cost more than on a wide face at this coverage. Only a metal atom that is added, bare or in a complex, may bond to spectators, and not if one of its ligands is their like. Any other bond to one counts as another species, and so as another step. Whether such a layer would form, or last at a process's temperature, isn't tested here. Each reactant and product is at its lowest found, in a cell of its own with the whole layer. But Rh(EtCp)(chd)* was sought by landing the free molecule, so a lower form may lie behind a barrier. A path may pass through such a form, and the values still count from the given one.", "the_layer_alone_in_rev-vdW-DF2": {"copies_by_their_bonds": {"H to 2 Rh": 10, "H to 3 Rh": 10}}, "search": "The learned potential PET-MAD began 32 scans, tried tops in 96 further arrangements of the spectators, and refined the lowest. Another search began from a low pose of Rh(EtCp)(chd)* that DFT had relaxed. DFT tried only the lowest few paths, and a lower one may exist. Moves between sites, of the spectators too, are taken to be faster than the step.", "known_errors": ["Against 15 barriers of small molecules on Ru, Rh, Ir and NiAl, derived from measurements (three are those of functionals that match molecular beams, one of them RPBE), the mean absolute error was 0.41 eV (46% of the mean size) in rev-vdW-DF2, 0.50 (55%) in r²SCAN+rVV10, 0.35 (39%) in optB88-vdW and 0.16 (18%) in RPBE. On average rev-vdW-DF2 put the 7 from the gas 0.56 eV (77%) too low, the 5 splittings on the surface 0.29 eV (31%) too low and the 3 recombinations 0.28 eV (22%) too high. In rev-vdW-DF2, 29 differences between them of over 0.2 eV (0.87 on average) were 58% off, and 86% had the right sign. So rev-vdW-DF2 missed our pass mark (0.2 eV and 25%, with differences under 50% off and 85% right in sign). RPBE met it. Trends between faces are barely tested. No measured case had a halogen, a precursor or a large ligand, or was on Mo or a silicide.", "In all 26 whole reactions that were checked against tabulated enthalpies (of metal halides, carbonyls and RuO₄), all four methods put the way from the gaseous precursor to the film too far uphill, by a mean 1.6 to 1.9 eV a molecule (47% to 57% of the mean size). Their spread doesn't show this error, and how it's shared among the steps is unknown.", "That check is of clean faces. Among spectators only two values were checked, water's binding among O on Ru and CO's barrier to burning among O on Rh (with 0.44 of a layer, against the measured 0.5), and the mean absolute error was 0.18 eV (20% of the mean size) in rev-vdW-DF2, 0.33 (37%) in r²SCAN+rVV10, 0.18 (21%) in optB88-vdW and 0.27 (30%) in RPBE. These are too few for a pass.", "A lower arrangement may exist. A fragment that is no step's reactant has seldom had such a start.", "Of 161 random states and tops on covered faces, a search twice as long from another seed found one lower by over 0.1 eV for 29 (18%), by 1.12 eV at most, and only a higher one for 25. It found one for 1 of the 2 that had none.", "In 14 random cases with no spin in the narrower cells, VASP's r²SCAN+rVV10 gave the saddles' heights over their two ends within 0.008 eV of this program's on average (1.0% of their mean size), and 0.04 eV at worst."], "outcome": "The top is a saddle that was converged on DFT's forces, with a negative curvature along its mode. DFT relaxations from its two sides gave the structures before and after it. Those could stop at 0.05 eV/Å, so either may be a shelf and no true minimum. The Rh–C distance is already 2.82 Å in the minimum before this saddle, which is past what counts as a bond. DFT also followed that first stretch, and its top lies 0.03 eV lower in rev-vdW-DF2.", "top_above_the_reactants_eV": {"covered": {"rev-vdW-DF2": 0.39, "r²SCAN+rVV10": 0.42, "optB88-vdW": 0.36, "RPBE": 0.55, "range": "0.19 eV, 44% of their mean size (0.06 eV without RPBE)"}, "clean": {"rev-vdW-DF2": 0.17, "r²SCAN+rVV10": 0.18, "optB88-vdW": 0.09, "RPBE": 0.08}}, "top_above_the_free_molecule_eV": {"covered": {"rev-vdW-DF2": -2.76, "r²SCAN+rVV10": -3.5, "optB88-vdW": -2.58, "RPBE": 0.74, "range": "4.24 eV, 177% of their mean size (0.92 eV without RPBE)", "signs": "differ, but only by RPBE's"}, "clean": {"rev-vdW-DF2": -3.45, "r²SCAN+rVV10": -4.06, "optB88-vdW": -3.47, "RPBE": -0.37}}, "rise_of_the_top_from_the_clean_face_eV": {"rev-vdW-DF2": 0.69, "r²SCAN+rVV10": 0.56, "optB88-vdW": 0.9, "RPBE": 1.11, "range": "0.55 eV, 67% of their mean size (0.34 eV without RPBE)", "signs": "agree"}, "entrance": "PET-MAD pressed the molecule through the layer onto the slab and lifted it off in several ways, and DFT relaxed only the highest point of the lowest one or two, with the height of its centre held and springs that keep its bonds from stretching far, which can raise it. A point whose layer then moved by over 0.8 Å is passed over, so the easiest way in may be lower. It lay 3.1 Å from the slab, and at -0.63 eV against the free molecule in rev-vdW-DF2. So no clear barrier over the gas was seen, but the potential may hide one further in.", "rates": {"about": "By transition-state theory, at kT/h over the highest in free energy of the top and the two sides, with no tunnelling, diffusion or count of equivalent paths. Where two fragments meet, a constant is per site, and is to be multiplied by both coverages. The adsorbate's atoms vibrate harmonically on a rigid slab, with imaginary modes and those under 50 cm⁻¹ raised to that, which understates the entropy of what is loosely bound. They leave out the layer's own vibrations and the entropy of its arrangements. The products apart have no energy here, so no rise to them is counted.", "°C": [200, 300, 400], "forward": {"rev-vdW-DF2_zero_point_change_to_the_top_eV": -0.04, "rev-vdW-DF2_prefactor_over_the_top_at_300_°C_per_s": "5.0e+12", "log10_rate_constant_per_s": {"rev-vdW-DF2": [8.9, 9.6, 10.1], "r²SCAN+rVV10": [8.6, 9.4, 9.9], "optB88-vdW": [9.2, 9.8, 10.3], "RPBE": [7.2, 8.2, 8.9], "range": [2.0, 1.6, 1.4], "range_without_RPBE": [0.6, 0.4, 0.4]}}, "from_the_gas": {"about": "Of an ideal gas that is trapped at every collision, and then either leaves or takes this step, on 15 sites a nm². It assumes a free way to where the path begins, which may be a ready hole in the layer, so the real chance may be orders of magnitude lower.", "collisions_per_site_and_s_at_10_Pa": [4900.0, 4400.0, 4100.0], "log10_chance_per_collision_if_the_way_in_is_free": {"rev-vdW-DF2": [0.0, 0.0, 0.0], "r²SCAN+rVV10": [0.0, 0.0, 0.0], "optB88-vdW": [0.0, 0.0, 0.0], "RPBE": [-14.1, -12.8, -11.8], "range": [14.1, 12.8, 11.8], "range_without_RPBE": [0.0, 0.0, 0.0]}}}, "in_rev-vdW-DF2": {"apart": {"Rh(EtCp)(chd)*": "Rh to 5 Rh; C to 1 Rh (×6); C to 2 Rh; H to 1 Rh"}, "along_the_path": {"before": {"eV_against_the_top_on_the_structures_mesh": -0.18, "parting_Rh1–C14_Å": 2.82, "bonded": "Rh to 5 Rh; C to 1 Rh (×8)"}, "top": {"eV_against_the_top_on_the_structures_mesh": 0.0, "parting_Rh1–C14_Å": 2.82, "bonded": "Rh to 5 Rh; C to 1 Rh (×7)"}, "after": {"eV_against_the_top_on_the_structures_mesh": -0.07, "parting_Rh1–C14_Å": 2.91, "bonded": "Rh to 5 Rh; C to 1 Rh (×7); C to 2 Rh"}}, "at_the_top": {"bonds_to_the_slab_Å": {"Rh1–Rh(s)": [2.53, 2.58, 2.6, 2.67, 2.85], "C10–Rh(s)": [2.13], "C12–Rh(s)": [2.12], "C14–Rh(s)": [2.28], "C16–Rh(s)": [2.17], "C18–Rh(s)": [2.17], "C20–Rh(s)": [2.33], "C22–Rh(s)": [2.19]}, "own_bonds_Å": {"C2–C6": 1.52, "C6–C9": 1.51, "C9–C10": 1.47, "C10–C12": 1.49, "C12–C14": 1.47, "C9–C16": 1.46, "C14–C16": 1.44, "C18–C20": 1.46, "C20–C22": 1.42, "C22–C24": 1.52, "C24–C27": 1.53, "Rh1–C30": 2.09, "C18–C30": 1.48, "C27–C30": 1.53}, "bader_charge_e": -0.13, "bader_charges_e": {"Rh1": 0.14, "C2": 0.03, "C6": 0.05, "C9": -0.06, "C10": -0.09, "C12": -0.09, "C14": -0.11, "C16": -0.09, "C18": -0.08, "C20": -0.12, "C22": -0.07, "C24": 0.05, "C27": 0.03, "C30": -0.09}, "work_function_eV": {"the_layer_alone": 5.7, "with_it": 4.38}, "wavenumbers_cm-1": "40 70 79 89 112 116 130 139 154 170 171 189 200 216 219 269 292 304 355 376 393 436 492 517 552 560 578 619 697 738 743 744 757 790 799 824 825 868 870 872 879 910 921 936 948 971 979 1005 1019 1030 1044 1045 1105 1115 1123 1153 1177 1182 1236 1250 1254 1262 1269 1301 1307 1320 1326 1349 1352 1366 1389 1407 1413 1423 1439 1439 2744 2848 2862 2889 2899 2910 2924 2946 2950 2980 3006 3013 3028 3035 3041 3054 3083", "to_the_nearest_spectators_Å": ["H7–H(l) 2.13", "H4–H(l) 2.20", "H7–H(l) 2.39"], "structure_Å": "Rh1 0.00 0.00 0.74; C2 -4.95 -4.33 2.68; H3 -5.71 -4.74 3.36; H4 -4.93 -4.95 1.78; H5 -3.97 -4.42 3.18; C6 -5.30 -2.88 2.35; H7 -6.24 -2.83 1.79; H8 -5.49 -2.34 3.31; C9 -4.27 -2.01 1.66; C10 -4.62 -0.60 1.42; H11 -5.64 -0.26 1.63; C12 -3.46 0.25 1.78; H13 -3.61 1.16 2.37; C14 -2.37 -0.68 2.10; H15 -1.52 -0.39 2.72; C16 -2.85 -2.04 1.99; H17 -2.37 -2.89 2.47; C18 2.28 -1.99 1.50; H19 2.02 -3.06 1.57; C20 3.68 -1.69 1.77; H21 4.35 -2.57 1.94; C22 4.12 -0.43 2.26; H23 5.12 -0.40 2.70; C24 3.11 0.54 2.86; H25 3.00 1.43 2.22; H26 3.52 0.91 3.81; C27 1.74 -0.11 3.11; H28 1.00 0.69 3.30; H29 1.79 -0.69 4.05; C30 1.25 -1.07 2.03; H31 0.40 -1.68 2.39; Rh(s) -0.38 1.45 -1.48; Rh(s) 0.18 -1.17 -1.50; Rh(s) 2.04 0.56 -0.75; Rh(s) -2.56 1.03 0.03; Rh(s) -1.93 -1.61 0.07; Rh(s) -4.43 -0.70 -0.69; Rh(s) 2.57 -2.02 -0.65; Rh(s) 4.49 -0.28 0.11; H(l) -7.67 -4.18 0.98; H(l) -3.20 -4.64 0.46; H(l) -5.64 -3.72 -0.33"}}, "notes": ["Rh(EtCp)(chd)* is bound differently on the clean face (Rh to 5 Rh; C to 1 Rh (×4); C to 2 Rh), so the two faces' values are of unlike states.", "On the clean face, the saddle's mode hardly changes the reacting Rh–C distance, so it's mainly another motion, such as a turn, a slide or an approach to the slab.", "In RPBE the reactant lies above the free molecule at this structure, so barriers and rates from that state mean little there."], "doubts": ["Some of these results are doubtful; see the notes after them."], "notes_on_the_results": {"doubts": ["Rh(EtCp)(chd)* has a ring that lies on the surface, and holds its Rh by only one carbon, so it's well on the way to splitting.", "Rh(EtCp)(chd)* on the clean face has a ring that lies on the slab, and holds its Rh by only one carbon, so it's well on the way to splitting.", "On a rigid slab the saddle has no imaginary mode, so its lowest one is left out of the rates."]}, "run_times": ["a search for a fragment's layers with the learned potential PET-MAD (162 atoms): 3,652 s on 16 vCPUs (AMD EPYC).", "anneals by molecular dynamics, and relaxations with a learned potential, and not DFT (140 atoms): 106 s on one shared H100.", "relaxations with a learned potential, and not DFT (140 atoms): 1 s on one shared H100.", "rev-vdW-DF2 relaxation of a slab in our DFT code, 4 runs (140 atoms): 114 to 231 s each on 16 vCPUs (AMD EPYC).", "rev-vdW-DF2 single point on a slab in our DFT code, with a search for lower electronic states, 4 runs (140 to 171 atoms): 67 to 1,032 s each on 16 vCPUs (AMD EPYC, Intel Xeon).", "a search for a fragment's poses with the learned potential PET-MAD (151 atoms): 2,870 s on 16 vCPUs (Intel Xeon).", "a search for a step's saddles with the learned potential PET-MAD, 3 runs (151 to 171 atoms): 2,064 to 4,656 s each on 16 vCPUs (AMD EPYC, AMD EPYC 9755).", "a search for a fragment's poses among spectators with the learned potential PET-MAD (171 atoms): 1,984 s on 16 vCPUs (AMD EPYC).", "rev-vdW-DF2 search for a saddle and its ends in our DFT code, with the learned potential PET-MAD choosing the steps, 5 runs (171 atoms): 967 to 8,126 s each on 16 vCPUs (AMD EPYC, Intel Xeon).", "r²SCAN+rVV10 single point on a slab in our DFT code, with a search for lower electronic states, 2 runs (140 to 171 atoms): 243 to 358 s each on 16 vCPUs (AMD EPYC).", "optB88-vdW single point on a slab in our DFT code, with a search for lower electronic states, 2 runs (140 to 171 atoms): 122 to 389 s each on 16 vCPUs (AMD EPYC, Intel Xeon).", "RPBE single point on a slab in our DFT code, with a search for lower electronic states, 2 runs (140 to 171 atoms): 84 to 112 s each on 16 vCPUs (AMD EPYC).", "rev-vdW-DF2 relaxation of a held top in our DFT code, with the learned potential PET-MAD choosing the steps (171 atoms): 1,456 s on 16 vCPUs (Intel Xeon).", "rev-vdW-DF2 force constants of an adsorbate by finite differences in our DFT code, 6 runs (171 atoms): 1,422 to 1,881 s each on 16 vCPUs (AMD EPYC, Intel Xeon)."]}